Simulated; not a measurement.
{"formula": "Pr4Mn2As5", "space_group": "P-3m1", "property": "magnetic ground state among collinear orders", "method": {"name": "r²SCAN", "program": "our DFT code", "known_error": "On metals of V to Ni other than oxides and halides in our tests, it told rightly whether a magnet has a net moment or is an antiferromagnet in 82 of 96, made strong magnets' net moments 14% too large on average, and gave moments to 13 of 22 that have no magnetic order. Its competing phases and elements may have used one too. Put on one zero, their energies agreed within 0.13 meV per atom in nine of ten, but about one magnetic run in fifty ended in another state."}, "notes": ["The moments are spins alone, and a site's is that within a sphere whose radius is about 0.4 of its atom's shortest bond.", "Pr is calculated as trivalent, with its 4f electrons held in the core, so their moment and levels are left out. Its PAW file is pslibrary's, regenerated with an added f projector that was set by agreement with VASP.", "r²SCAN can give a metal moments that are too large, or that the real one lacks, and can choose the wrong order."], "caution": "Some of these results are doubtful; see the notes after them.", "values": {"magnetic_order_without_4f_moments": "antiferromagnetic", "kind_of_order_is_decided_in_this_method": true, "net_moment_without_4f_moments_μB_per_formula_unit": 0.0, "site_moments_without_4f_moments_μB": {"Mn": [4.0, -4.0]}, "list_of_orders": [{"order": "the ground state's order (spins opposed in all of the Mn–Mn pairs at 3.10 Å and all at 15.92 Å)", "energy_meV_per_magnetic_atom": -209}, {"order": "spins opposed in all of the Mn–Mn pairs at 3.10 Å and none at 15.92 Å", "energy_meV_per_magnetic_atom": -208}, {"order": "spins opposed in 5/6 of the Mn–Mn pairs at 3.10 Å and 5/6 at 15.92 Å", "energy_meV_per_magnetic_atom": -202}, {"order": "spins opposed in 2/3 of the Mn–Mn pairs at 3.10 Å and 2/3 at 15.92 Å", "energy_meV_per_magnetic_atom": -191}, {"order": "parallel spins", "energy_meV_per_magnetic_atom": 0}]}, "structure": {"cell": {"a": 4.282, "c": 17.558}, "sites": [["Pr", "2c", 0, 0, 0.2965], ["Pr", "2d", "1/3", "2/3", 0.099], ["Mn", "2d", "1/3", "2/3", 0.5489], ["As", "1a", 0, 0, 0], ["As", "2d", "1/3", "2/3", 0.4057], ["As", "2d", "1/3", "2/3", 0.7987]], "relaxed_in": "r²SCAN", "starting_structure": "a calculated one from the Materials Project"}, "ground_state": {"method": "r²SCAN", "program": "our DFT code", "energy_above_hull_meV_per_atom": 0}, "notes_on_the_results": {"notes": ["By their coarse meshes of k-points, the list's energies can be several meV off.", "Spins are opposed in all of the Mn–Mn pairs at 3.01 Å and in none at 4.28 Å. The spins form alternating (001) layers, 1.7 to 15.8 Å apart.", "This is the lowest state found from nine collinear starts. The list's distances and energies, per Mn, are from rougher runs with fewer k-points, on the structure relaxed from parallel spins. With the two compared states relaxed and with the full k-points, this state lies 245 meV per Mn below parallel spins. The list leaves out further states, from −188 up."]}}